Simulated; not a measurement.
{"property": "capture of carriers at a defect's level", "host": "monoclinic HfO₂", "formula": "HfO2", "space_group": "P2_1/c", "defect": "C on a site of O", "symbol": "C_O", "level": "(+5/+4)", "lies_on": "site 2 of O's 2 kinds (3 Hf at a mean 2.08 Å in the crystal)", "series": ["Capture at the levels of C_O in monoclinic HfO₂", "Capture at the (+5/+4) level of C_O in monoclinic HfO₂, alone and with a neighbouring defect", "Capture at the (+5/+4) level of defects on a site of O in monoclinic HfO₂", "Capture at the (+5/+4) level of C on an anion's site, in several hosts"], "method": "Every value is calculated by DFT, and not measured, in our plane-wave PAW DFT code. Each is under its method's name: the screened hybrid HSE06; DD-r²SCAN, which is r²SCAN with a share of 1/ε∞ = 0.22 of unscreened exact exchange; the middle-range hybrid HISS; or plain r²SCAN, whose gap is too narrow. The cell has 144 sites, on r²SCAN's lattice, with one mean-value k-point and smooth cutoffs centred on 510 eV (HSE06 and HISS) and 540 eV (DD-r²SCAN and r²SCAN). Each charge's start came from a search of many sites, shapes and spins in r²SCAN and HSE06, on an earlier build. HSE06 relaxed those starts. To find two states that a downhill path joins, one charge's structure is then given the other charge and relaxed. Each method relaxed both states at those spins, and followed each along the line through the minima, with closed shells kept unpolarised. Lower electronic states were searched for at both minima's structures, and not at the other points. The points take a looser SCF tolerance than the default, which moved a test's energy by under 0.2 meV. Where the carrier leaves its orbital on the defect, the difference of the two curves is extended as a straight line. Levels have Kumagai and Oba's correction (Phys. Rev. B 89, 195205), and count from that method's own band edges. The ions beyond the cell are added, as a second vibration that a point charge displaces, to the relaxation energies, Huang–Rhys factors, light, barriers and cross-sections. Cross-sections follow Alkauskas, Yan and Van de Walle (Phys. Rev. B 90, 075202), on each method's anharmonic curves. All take HSE06's electron–phonon coupling with the bands within 26 meV of the edge, uncorrected for the cell's charge, and a point charge's Sommerfeld factor at HSE06's harmonic mean mass. That analysis is by our own code. There is no spin–orbit coupling, dispersion term, vibrational entropy or narrowing of the gap by vibrations.", "lab_check": {"result": "This kind missed most of the marks that were set before it was compared with measurements. Only its levels passed. The figures are HSE06's, mostly for Si, Ge and GaN, and no gate oxide or silicon nitride was checked.", "levels": "Passed in HSE06 and DD-r²SCAN, and missed in the other two. 55 of 57 were found, and missed by 0.13 eV on average (10% of the gap), and by up to 0.67. DD-r²SCAN's missed by 0.13, HISS's by 0.18 and r²SCAN's by 0.28. Differences within a host missed by 0.14 eV, which is 90% of their mean size, though those over 0.2 eV had the right sign in 93% of pairs. The only three in oxides (Ga₂O₃ and ZnO) were all about 0.4 eV too shallow (34 to 71% of their depth). HSE06's gaps of GaN and AlN are 8% too narrow, and the other hybrids' 5 to 16% too wide. Oxides' gaps may be further off.", "relaxation_energies": "Missed. 20 were too large by 0.17 eV on average (53% of the measured mean), as an offset and not a factor, and the other hybrids' were larger still. In GaN about 0.07 eV of that comes from how the measured ones are defined. Changes within a host were good to 28%, and those over 0.1 eV had the right sign in 96% of pairs. Ten phonon energies were 37% too low, largely as they leave out the ions beyond the cell.", "light": "Missed. All 16 energies were too low, by 0.45 eV on average (17%; DD-r²SCAN's missed by 12% and HISS's by 11%) and by up to 1.3 in ZnO, though changes over 0.2 eV within a host all had the right sign. Ten widths in GaN were within 11% on average, but their order was unreliable.", "cross_sections": "Missed badly. 30 of 44 got a value. The 16 that release under three times their relaxation energy were off by a median factor of 10, and by up to 10⁵. The other 14 were off by a median factor of about 6,000, and by up to 10¹⁰ or more, nearly all too low, as were all 7 at attractive centres.", "barriers": "Missed. The cross-sections' own had a value for only 11, which missed by 0.02 eV on average, or as much as their size. Of the 16 classical barriers on the curves, 8 were under 0.1 eV, and the rest were 0.12 to 2.3 eV. So a high barrier or a small cross-section here doesn't show that the real capture is slow."}, "known_error": "A random sample, of 69 levels of 25 defects, was repeated in HSE06 in a cell about twice as large, at one k-point. In gaps over 2 eV the levels moved by 0.3% of the gap on average, the relaxation energies by 1.5% of their mean and the barriers by 5% of theirs. In narrower gaps those were 1.3%, 7% and 27%, the last mostly in a few cases. Cross-sections typically moved under twofold, but at worst by over 10⁵ (in Ge). By the later, fuller set of those repeats, about one in nine distances between the minima, and one in seven Huang–Rhys factors, moved by 10% or more. Searching 26 crossings in all coordinates changed their barriers by about 20% of their mean, and lowered 5 by over 0.1 eV. In a small cell, VASP's HSE06 repeated 172 sums of the two relaxation energies to 0.3% of their mean in the wider gaps, and to 0.5% in the narrower. In one more it ended in another electronic state, and was 55% higher. A barrier that rests on an extended curve is rough. Searching 61 defects again, with three times the random moves, found a lower state at 7 of their 183 stable charges (4%).", "definitions": "Q is the mass-weighted distance along the straight line from the higher charge's minimum (x = 0) to the lower's (x = 1). A charge's relaxation energy is its energy at the other's structure above its own minimum. Its phonon energy is from the cell's curvature along Q about that minimum, and its Huang–Rhys factor counts the phonons in its relaxation. A barrier on the curves is the least classical energy at which the two states meet, with the carrier at its band's edge. Tunnelling or a crossing off the line can make a real activation energy far lower, and a repulsive centre's field adds to it. Marcus's is (released − λ)²/4λ, for the mean relaxation energy λ, where the two are within twofold. A capture is inverted if it releases more than the final charge's relaxation energy. Light's energies are vertical ones, between the level and that band's edge. They're given where they lie in the gap and both charges keep the carrier on the defect, and don't show that it glows. A width is at half height, for a Gaussian. It takes one vibration along the line for all those in the cell, and so is narrower than they would give wherever soft and stiff ones both take part. A cross-section is for direct capture by many phonons alone, into one final structure, and is the coefficient over √(3kT/m), with the density-of-states mass. It leaves out capture through excited or hydrogen-like states, other vibrations, Auger capture and light, so a real one can be far larger. The carrier is taken to be in its band, though many oxides trap holes by themselves. A host's atom between the sites, with an empty site beside it, has sometimes just swung aside by about 1 Å, with its bonds whole. A small v is a vacancy.", "notes_with_values_in_HSE06_unless_they_name_another_method": ["In this host HSE06 traps a hole with no defect, about 0.11 eV from its band's edge. So a defect binds one only by as much as its level is deeper than that.", "Some of these results are doubtful; see the notes after them."], "band_gap_eV": {"HSE06": 5.72, "DD-r²SCAN": 6.58, "HISS": 6.58, "r²SCAN": 4.59}, "level_above_valence_band_eV": {"HSE06": 1.38, "DD-r²SCAN": 1.81, "HISS": 1.95, "r²SCAN": 0.57}, "distance_between_the_minima_u½Å": {"HSE06": 12.1, "DD-r²SCAN": 12.15, "HISS": 12.16, "r²SCAN": 12.03}, "longest_move_of_an_atom_Å": {"HSE06": 2.4, "DD-r²SCAN": 2.4, "HISS": 2.4, "r²SCAN": 2.39}, "part_of_each_relaxation_energy_from_ions_beyond_the_cell_eV": 0.28, "states": [{"charge": 5, "net_spin_μB": 1, "structure_in_HSE06": "One C lies between the sites, with 3 O at 1.35 to 1.36 Å and 3 Hf at 2.57 to 2.72 Å. A 3-fold site of O is empty, 2.48 Å from the C.", "relaxation_is_a_rough_one_from_an_extended_curve_in": "HSE06, DD-r²SCAN and r²SCAN", "relaxation_energy_eV": {"HSE06": 2.51, "DD-r²SCAN": 2.64, "HISS": 2.86, "r²SCAN": 2.88}, "phonon_energy_meV": {"HSE06": 38, "DD-r²SCAN": 38, "HISS": 39, "r²SCAN": 38}, "Huang_Rhys_factor": {"HSE06": 62.0, "DD-r²SCAN": 65.0, "HISS": 70.0, "r²SCAN": 73.0}}, {"charge": 4, "net_spin_μB": 0, "structure_in_HSE06": "One C lies between the sites, with 2 O at 1.29 to 1.31 Å and 2 Hf at 2.39 to 2.62 Å. A 3-fold site of O is empty, 2.13 Å from the C.", "relaxation_energy_eV": {"HSE06": 2.93, "DD-r²SCAN": 3.15, "HISS": 3.18, "r²SCAN": 2.9}, "phonon_energy_meV": {"HSE06": 42, "DD-r²SCAN": 43, "HISS": 43, "r²SCAN": 42}, "Huang_Rhys_factor": {"HSE06": 67.0, "DD-r²SCAN": 71.0, "HISS": 71.0, "r²SCAN": 66.0}}], "electron_capture": {"reaction": "C_O(+5) + e⁻ → C_O(+4)", "centre": "attractive", "energy_released_eV": {"HSE06": 4.34, "DD-r²SCAN": 4.77, "HISS": 4.63, "r²SCAN": 4.02}, "barrier_on_the_curves_eV": {"HSE06": "not found, as the level stops moving", "DD-r²SCAN": "not found, as the level stops moving", "HISS": "not found, as the level stops moving", "r²SCAN": "not found, as the level stops moving"}, "Marcus's_barrier_eV": {"HSE06": 0.24, "DD-r²SCAN": 0.3, "HISS": 0.21, "r²SCAN": 0.11}, "emitted_light_eV": {"HSE06": 1.41, "DD-r²SCAN": 1.62, "HISS": 1.45, "r²SCAN": 1.12}, "no_cross_section": "No usable electron–phonon coupling was obtained."}, "hole_capture": {"reaction": "C_O(+4) + h⁺ → C_O(+5)", "centre": "repulsive", "energy_released_eV": {"HSE06": 1.38, "DD-r²SCAN": 1.81, "HISS": 1.95, "r²SCAN": 0.57}, "barrier_rests_on_an_extended_curve_in": "DD-r²SCAN and r²SCAN", "Marcus's_barrier_eV": {"HSE06": 0.17, "DD-r²SCAN": 0.1, "HISS": 0.09, "r²SCAN": 0.47}, "absorbed_light_that_frees_the_carrier_eV": {"HSE06": 4.31, "DD-r²SCAN": 4.96, "HISS": 5.13, "r²SCAN": 3.47}, "no_cross_section": "No usable electron–phonon coupling was obtained."}, "agreement_between_methods": {"the_level_lies": {"in the gap's lower half": "HSE06, DD-r²SCAN, HISS and r²SCAN"}, "the_electron's_capture_is": {"inverted": "HSE06, DD-r²SCAN, HISS and r²SCAN"}, "the_hole's_capture_is": {"not inverted": "HSE06, DD-r²SCAN, HISS and r²SCAN"}, "range_of_λ_among_the_hybrids_as_percent_of_its_mean": 10}, "atoms_in_HSE06": {"orbital_that_takes_the_carrier": "By Löwdin's projections at x = 0.5 and one k-point, which can make like atoms differ, it has 42% on C1 (mostly p), 16% on O1 (mostly p) and 7% on O2 (mostly p), and 1% on the half of the atoms that is furthest from the defect.", "bonds_and_near_distances_that_change_most_Å_from_+5_to_+4": ["Hf5–O1 2.675 → 4.986", "Hf1–O1 3.872 → 2.034", "O1–Hf6 2.454 → 4.279", "Hf2–O1 3.496 → 2.093", "O1–C1 1.353 → 2.540", "O4–Hf7 2.440 → 2.171"], "columns": "atom | place at x = 0, in Å from the defect's middle | move to x = 1, in Å | moments at x = 0 and 1, in μB | Bader charges likewise", "nearest_atoms": ["C1 | -0.18 -0.51 -1.12 | -0.04 0.20 0.09 | 0.46 0.00 | 1.66 1.19", "O1 | -0.08 -1.30 -0.03 | 0.17 2.00 1.31 | 0.12 0.00 | -1.30 -1.34", "O2 | 0.10 -1.16 -2.27 | -0.12 0.05 0.25 | 0.11 0.00 | -1.30 -1.34", "O3 | 0.39 0.72 -1.07 | -0.03 0.12 -0.20 | 0.10 0.00 | -1.32 -1.34", "O4 | 2.13 0.92 1.90 | 0.34 0.04 0.15 | 0.00 0.00 | -1.42 -1.40", "Hf1 | 1.49 2.21 0.36 | -0.13 -0.14 0.13 | 0.01 0.00 | 2.75 2.79", "Hf2 | 0.94 -0.25 3.15 | -0.03 0.11 -0.13 | 0.00 0.00 | 2.77 2.79", "Hf3 | -1.88 -0.57 0.89 | 0.26 0.16 0.01 | 0.04 0.00 | 2.72 2.72", "O5 | -0.77 -1.21 2.51 | 0.10 -0.23 -0.08 | 0.00 0.00 | -1.37 -1.37", "Hf4 | 2.08 -0.14 -2.30 | -0.01 -0.02 0.00 | 0.01 0.00 | 2.75 2.74", "O6 | -2.29 0.93 -0.52 | 0.00 0.04 -0.05 | 0.04 0.00 | -1.40 -1.39", "O7 | -0.35 2.94 0.12 | 0.00 0.17 -0.10 | 0.00 0.00 | -1.36 -1.36", "O8 | -0.27 1.30 3.67 | -0.07 -0.06 0.16 | 0.00 0.00 | -1.37 -1.35", "Hf5 | -1.25 -2.91 -1.82 | -0.02 -0.04 -0.01 | 0.01 0.00 | 2.76 2.74", "Hf6 | 1.46 -3.16 0.42 | 0.09 -0.08 0.03 | 0.02 0.00 | 2.77 2.73", "Hf7 | 3.14 2.48 3.48 | 0.00 -0.03 0.00 | 0.00 0.00 | 2.79 2.79"]}, "curves_in_HSE06": {"columns": "x | Q in u½Å | the cell's energy in eV above its own minimum, of C_O(+5) | of C_O(+4). Brackets mark a point that the curve leaves out, as one charge's electrons are changing their state there or before it, and a dash one that wasn't obtained.", "points": ["-0.30 | -3.68 | 2.640 | 4.402", "-0.23 | -2.79 | 1.429 | 3.464", "-0.16 | -1.88 | 0.616 | 2.902", "-0.08 | -0.93 | 0.145 | 2.644", "0.00 | 0.00 | 0.000 | 2.650", "0.10 | 1.21 | 0.236 | 2.976", "0.20 | 2.42 | 0.930 | 3.605", "0.30 | 3.63 | 1.980 | 4.431", "0.40 | 4.84 | 3.084 | 5.152", "0.50 | 6.05 | 3.768 | 5.211", "0.60 | 7.26 | 3.719 | 4.284", "0.70 | 8.47 | 3.154 | 2.789", "0.80 | 9.68 | 2.498 | 1.340", "0.90 | 10.89 | 2.091 | 0.345", "1.00 | 12.10 | (2.064) | 0.000", "1.06 | 12.87 | (2.217) | 0.137", "1.13 | 13.72 | (2.655) | 0.583", "1.21 | 14.66 | (3.424) | 1.366", "1.30 | 15.76 | (4.556) | 2.542"]}, "host_crystal": {"primitive_cell_Å": ["5.1136 0.0000 -0.0068", "0.0000 5.1816 0.0000", "-0.8647 0.0000 5.2237"], "supercell_matrix": [[-1, 2, -1], [1, 2, 1], [2, -1, -1]], "nearest_image_Å": 12.4, "means_over_directions_in_r²SCAN": {"optical_permittivity": 4.55, "static_permittivity": 17.6, "mean_longitudinal_optical_phonon_meV": 83}, "masses_of_one_band_and_valley_in_HSE06": {"electron": {"density_of_states": 1.6, "harmonic_mean": 1.3}, "hole": {"density_of_states": 3.1, "harmonic_mean": 2.7}}}, "notes_on_the_results": {"notes_with_values_in_HSE06_unless_they_name_another_method": ["In C_O(+5), C has left its site.", "C_O(+5) is never the lowest charge (a negative U), by at least 0.69 eV: +6 and +4 are equal at 2.07 eV from the valence band's edge.", "In C_O(+4), C has left its site.", "When the lowest C_O(+5) was given an electron, it relaxed to a state 1.06 eV above the lowest C_O(+4).", "In HSE06, DD-r²SCAN, HISS and r²SCAN the level stops moving along the line before it reaches the conduction band. An excited state, which an extended curve may follow, or other motions could still take it there, so this doesn't show that electrons are captured slowly.", "In HSE06, DD-r²SCAN, HISS and r²SCAN a curve has a hump between the minima, so the straight line is a poor path, and its barriers, phonon energies and cross-sections may be far off.", "In r²SCAN the carrier changes its orbital on the defect between the minima. The curves keep to one orbital, so barriers beyond that change are less sure."]}, "run_times": ["HSE06 relaxation and search for lower electronic states in our DFT code, 4 runs (144 atoms): 29 to 58 s each on one H100.", "HSE06 in our DFT code: both charges' relaxations, the points of both curves, and the searches for lower electronic states (144 atoms): 321 s on one H100.", "HSE06 relaxation of the perfect supercell, and band edges in the primitive cell, in our DFT code (144 atoms): 19 s on one H200.", "DD-r²SCAN in our DFT code: both charges' relaxations, the points of both curves, and the searches for lower electronic states (144 atoms): 363 s on one H100.", "DD-r²SCAN relaxation of the perfect supercell, and band edges in the primitive cell, in our DFT code (144 atoms): 17 s on one H200.", "HISS in our DFT code: both charges' relaxations, the points of both curves, and the searches for lower electronic states (144 atoms): 356 s on one H100.", "HISS relaxation of the perfect supercell, and band edges in the primitive cell, in our DFT code (144 atoms): 49 s on one H200.", "r²SCAN in our DFT code: both charges' relaxations, the points of both curves, and the searches for lower electronic states (144 atoms): 1,909 s on 32 vCPUs (AMD EPYC 9755).", "r²SCAN relaxation of the perfect supercell, and band edges in the primitive cell, in our DFT code (144 atoms): 20 s on 32 vCPUs (AMD EPYC)."]}